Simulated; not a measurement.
{"fragment": "Hf(HCl)(NH2)Cl2", "formula": "HfH3NCl3", "face": "HfN(100)", "about": "Part of a network of reactions for the thermal atomic layer deposition of HfN on itself. The slab was cut from the crystal at rev-vdW-DF2's lattice (a = 4.529 Å), and is 6.9 Å thick, with its lowest 50% of atoms held and Hf and N outermost. In rev-vdW-DF2 it had the lowest surface energy of 6 endings with the film's own formula, of 6 low-index faces that aren't polar, each in its smallest cell. In rev-vdW-DF2's tests of this slab with Cl, CO and an adatom, a finer k-mesh than the energies' moved an energy of adsorption by up to 0.02 eV (1.1%), a wider cell (where the site was the same) by 0.01 eV (0.6%), and more held layers by 0.07 eV (3.0%), where the percentages are of those energies' mean size. Its low work function can bring the program's warning of density in the vacuum, but 7.5 Å more vacuum moved the energies of NH₃, NH₂ and Br by at most 0.001 eV (0.1% of their binding). Vibrations are taken on a rigid slab, so by the reduced mass the stretch of a bond to one of its N, other than H's, can be a quarter or more too low.", "method": "Plane-wave PAW DFT. rev-vdW-DF2 made the structures and vibrations, from starts that learned potentials proposed, and r²SCAN+rVV10, optB88-vdW and RPBE are single points on those structures. optB88-vdW is close kin to rev-vdW-DF2, so their agreement shows little, and RPBE has no dispersion, so it binds large fragments too weakly. A star marks what is adsorbed. Each fragment is alone in its cell on a clean face, where a film that grows is crowded and rough. Energies are electronic, with no zero-point energy unless they say so. The slab is Hf40N40, with its lowest 40 atoms held, in a cell of 1.03 nm² by 25 Å, with a dipole correction. Its k-mesh is 2×2 shifted for structures and 3×3 for energies, which are extrapolated from a Gaussian smearing of 0.2 eV. Each energy had a search for lower electronic states. rev-vdW-DF2's also tested for a magnet, and the other methods have spin only where it found one. Free molecules and solids were relaxed in rev-vdW-DF2 too, in cells and meshes of their own, and each method has one cutoff for them and the slab. Atoms count as bonded within 1.22 times the sum of their covalent radii plus 0.1 Å, and hollows of different stacking aren't told apart. Wavenumbers are with the slab held still, so by the reduced mass the stretch of a bond to one of its atoms is too low, by up to about half where that atom is much the lighter.", "search": "The learned potential PET-MAD relaxed 112 starts, which were made by docking it at random sites. It then tried 96 changes to the lowest. Another learned potential relaxed 144 more starts. DFT relaxed 4 of the proposed structures.", "known_errors": ["Against 9 binding energies of H, O and small molecules on Ru, Rh and Ir, derived from measurements, the mean absolute error was 0.33 eV (29% of the mean size) in rev-vdW-DF2, 0.49 (43%) in r²SCAN+rVV10, 0.33 (29%) in optB88-vdW and 0.29 (25%) in RPBE. In rev-vdW-DF2, all of them were too strong. RPBE's error is mostly that of NH₃ and two alkanes, which it binds too weakly or not at all. In rev-vdW-DF2, 7 differences between them of over 0.2 eV (0.61 on average) were 25% off, and 100% had the right sign. So rev-vdW-DF2 missed our pass mark (0.2 eV and 25%, with differences under 50% off and 85% right in sign). Trends between faces are barely tested. No measured case had a halogen, a precursor or a large ligand, or was on Mo or a compound.", "In all 26 whole reactions that were checked against tabulated enthalpies (of metal halides, carbonyls and RuO₄), all four methods put the way from the gaseous precursor to the film too far uphill, by a mean 1.6 to 1.9 eV a molecule (47% to 57% of the mean size). Their spread doesn't show this error, and how it's shared among the steps is unknown.", "A random 75 early fragments were searched again, about three times as hard and from another seed. In rev-vdW-DF2 that found a state over 0.1 eV lower (3% of a mean formation energy) in 6 of them, by at most 0.8 eV. The larger ones among them had had about 50 to 65 starts on PET-MAD, where later ones have 112."], "first_starts_that_became_something_else_on_PET-MAD": {"Hf(NH2)Cl3* + H*": 65, "HfH(NH2)Cl3*": 8, "Hf(NH3)Cl3*": 7, "Hf(NH2)Cl2* + HCl*": 3, "others": 5}, "formation_energy_eV": {"reaction": "Hf(solid) + 3 HCl(g) + NH3(g) → Hf(HCl)(NH2)Cl2* + 1.5 H2(g)", "rev-vdW-DF2": -6.24, "r²SCAN+rVV10": -7.0, "optB88-vdW": -6.63, "RPBE": -4.56, "range": "2.44 eV, 40% of their mean size (0.76 eV without RPBE)", "signs": "agree"}, "in_rev-vdW-DF2": {"bonded": "Hf to 4 Hf and 1 N; Cl to 1 Hf (×2); N to 1 Hf", "bonds_to_the_slab_Å": {"Hf1–N(s)": [2.1], "Hf1–Hf(s)": [3.08, 3.14, 3.14, 3.21], "Cl4–Hf(s)": [2.66], "Cl5–Hf(s)": [2.62], "N6–Hf(s)": [2.28]}, "own_bonds_Å": {"Hf1–Cl2": 2.83, "Cl2–H3": 1.31, "Hf1–Cl4": 2.54, "Hf1–Cl5": 2.58, "Hf1–N6": 2.19, "N6–H7": 1.03, "N6–H8": 1.03}, "bader_charge_e": -0.53, "bader_charges_e": {"Hf1": 1.6, "Cl2": -0.32, "H3": 0.32, "Cl4": -0.75, "Cl5": -0.73, "N6": -1.33, "H7": 0.34, "H8": 0.34}, "work_function_eV": {"clean": 2.87, "with_it": 2.85}, "d_band_centre_of_the_bonded_atoms_when_clean_eV": 1.44, "moment_of_the_cell_μB": 0.52, "largest_move_of_a_slab_atom_Å": 0.15, "wavenumbers_cm-1": "29 53 63 75 83 96 120 144 158 171 176 189 223 239 337 354 466 499 636 657 1467 2664 3326 3405", "structure_Å": "Hf1 0.00 0.00 2.11; Cl2 -0.28 -0.56 4.87; H3 0.88 -1.17 4.85; Cl4 2.22 -1.12 2.62; Cl5 1.05 2.31 2.59; N6 -1.95 0.98 2.28; H7 -2.72 0.40 2.64; H8 -1.98 1.88 2.77; Hf(s) -2.04 1.12 0.00; Hf(s) -1.01 -1.99 -0.02; Hf(s) 1.06 2.15 -0.02; Hf(s) 2.08 -0.95 -0.04; N(s) 0.02 0.10 0.00"}, "run_times": ["a search for a fragment's poses with the learned potential PET-MAD (88 atoms): 443 s on 16 vCPUs (AMD EPYC).", "relaxations with a learned potential, and not DFT (88 atoms): 29 s on one shared H100.", "rev-vdW-DF2 relaxation of a slab, 5 runs (80 to 88 atoms): 41 to 490 s each on 16 vCPUs (AMD EPYC).", "rev-vdW-DF2 single point on a slab, with a search for lower electronic states, 3 runs (80 to 88 atoms): 50 to 1,338 s each on 16 vCPUs (AMD EPYC, Intel Xeon).", "r²SCAN+rVV10 single point on a slab, with a search for lower electronic states, 2 runs (80 to 88 atoms): 185 to 1,625 s each on 16 vCPUs (AMD EPYC, Intel Xeon).", "optB88-vdW single point on a slab, with a search for lower electronic states, 2 runs (80 to 88 atoms): 68 to 1,330 s each on 16 vCPUs (AMD EPYC).", "RPBE single point on a slab, with a search for lower electronic states, 2 runs (80 to 88 atoms): 60 to 883 s each on 16 vCPUs (AMD EPYC).", "rev-vdW-DF2 force constants of an adsorbate by finite differences in the DFT code, 2 runs (88 atoms): 957 to 1,525 s each on 16 vCPUs (AMD EPYC, Intel Xeon)."]}